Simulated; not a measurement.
{"formula": "La2ScHfP4", "space_group": "P2/m", "property": "electric field gradients and quadrupole couplings", "method": {"name": "r²SCAN", "program": "dft", "known_error": "In our tests on 74 crystals, 83 quadrupole couplings of various elements lay typically 10% from the measured ones, and within 25% four times in five, though small ones can be far off."}, "notes": ["The gradients are for atoms at rest. Vzz is the tensor's principal value of largest size. A coupling is the size of eQVzz/h, for the isotope's tabulated quadrupole moment Q (Stone, IAEA, INDC(NDS)-0833, 2021). A site's number counts its element's sites in the structure's order.", "Spin–orbit coupling is left out, which can move the gradients at and beside Hf. In our tests it moved some heavy elements' by next to nothing, and Bi's in Bi₂Se₃ by over half."], "caution": "Some of these results are doubtful; see the notes after them.", "structure": {"cell": {"a": 6.887, "b": 3.973, "c": 6.972, "beta": 109.18}, "sites": [["La", "1a", 0, 0, 0], ["La", "1e", 0.5, 0.5, 0], ["Sc", "1f", 0, 0.5, 0.5], ["Hf", "1g", 0.5, 0, 0.5], ["P", "2m", 0.2427, 0, 0.7173], ["P", "2n", 0.2643, 0.5, 0.2837]], "relaxed_in": "r²SCAN", "starting_structure": "a calculated one from the Alexandria database"}, "values": {"sites": {"La1": {"Vzz_1e21_V_per_m2": -1.18, "asymmetry": 0.07, "isotope": "139La", "quadrupole_coupling_size_MHz": 5.88, "highest_NQR_line_MHz": 1.26}, "La2": {"Vzz_1e21_V_per_m2": -1.23, "asymmetry": 0.22, "isotope": "139La", "quadrupole_coupling_size_MHz": 6.13, "highest_NQR_line_MHz": 1.31}, "Sc": {"Vzz_1e21_V_per_m2": 0.44, "asymmetry": 0.58, "Vzz_axis": "at 21° to its shortest bond (to P)", "isotope": "45Sc", "quadrupole_coupling_size_MHz": 2.32, "highest_NQR_line_MHz": 0.48}, "Hf": {"Vzz_1e21_V_per_m2": 2.75, "asymmetry": 0.89, "isotope": "177Hf", "quadrupole_coupling_size_MHz": 224, "highest_NQR_line_MHz": 44.0}, "P1": {"Vzz_1e21_V_per_m2": 0.18, "asymmetry": 0.85}, "P2": {"Vzz_1e21_V_per_m2": 0.35, "asymmetry": 0.54}}}, "ground_state": {"method": "r²SCAN", "program": "dft", "energy_above_hull_meV_per_atom": 39, "magnetic_order": "none"}, "notes_on_the_results": {"notes": ["At La1, La2, Hf, P1 and P2, a coarser mesh of k-points may change the gradient by up to a quarter, or by 0.04 × 10²¹ V/m² where it is small.", "Where the asymmetry is near 1, Vzz's sign and axis say little."]}, "run_times": {"this_property": ["r²SCAN single point with electric field gradients, 2 runs (8 atoms): 16 s (1,008 k-points) and 31 s (2,200 k-points) on 16 vCPUs (AMD EPYC)."]}}